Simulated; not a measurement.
{"step": "H2O* + I* → HI* + OH*", "face": "CoSi₂(111)", "about": "Part of a network of reactions for the thermal atomic layer deposition of CoSi2 on itself. The slab was cut from the crystal at rev-vdW-DF2's lattice (a = 5.349 Å), and is 10.7 Å thick, with its lowest 50% of atoms held and Si outermost. In rev-vdW-DF2 it had the lowest surface energy of 18 endings of 9 low-index faces that aren't polar, each in its smallest cell, at chemical potentials midway between those of the film's equilibria with its two neighbouring solids. In rev-vdW-DF2's tests of this slab with Cl, CO and an adatom, a finer k-mesh than the energies' moved an energy of adsorption by up to 0.02 eV (1.6%), a wider cell (where the site was the same) by 0.01 eV (1.2%), and more held layers by 0.09 eV (7.5%), where the percentages are of those energies' mean size.", "method": "Plane-wave PAW DFT in our DFT code. rev-vdW-DF2 made the structures and vibrations, from starts that learned potentials proposed, and r²SCAN+rVV10, optB88-vdW and RPBE are single points on those structures. optB88-vdW is close kin to rev-vdW-DF2, so their agreement shows little, and RPBE has no dispersion, so it binds large fragments too weakly. A star marks what is adsorbed. Each fragment is alone in its cell on a clean face, where a film that grows is crowded and rough. Energies are electronic, with no zero-point energy unless they say so. The slab is Co36Si72, with its lowest 54 atoms held, in a cell of 1.12 nm² by 27.5 Å, with a dipole correction. Its k-mesh is 2×2 shifted for structures and 3×3 shifted for energies, which are extrapolated from a Gaussian smearing of 0.2 eV. Each energy had a search for lower electronic states. rev-vdW-DF2's also tested for a magnet, and the other methods have spin only where it found one. Wavenumbers are with the slab held still, so by the reduced mass the stretch of a bond to one of its atoms is too low, by up to about half where that atom is much the lighter. Reactants and products are each at their lowest found, and apart, from runs that aren't among those timed here. Atoms count as bonded within 1.22 times the sum of their covalent radii plus 0.1 Å, and hollows of different stacking aren't told apart.", "search": "The learned potential PET-MAD began 18 scans and 40 guesses with the bonds half made, and refined the lowest, which it also tried at 24 other places. Another learned potential climbed from 32 copies of the lowest tops. DFT tried 2 of the lowest paths, and a lower one may exist. Moves between sites and conformers are taken to be faster than the step. One calculator jumped between all these structures, which is the likely cause of any warning on its trajectory's energy.", "known_errors": ["Against 15 barriers of small molecules on Ru, Rh, Ir and NiAl, derived from measurements (three are those of functionals that match molecular beams, one of them RPBE), the mean absolute error was 0.41 eV (46% of the mean size) in rev-vdW-DF2, 0.50 (55%) in r²SCAN+rVV10, 0.35 (39%) in optB88-vdW and 0.16 (18%) in RPBE. On average rev-vdW-DF2 put the 7 from the gas 0.56 eV (77%) too low, the 5 splittings on the surface 0.29 eV (31%) too low and the 3 recombinations 0.28 eV (22%) too high. In rev-vdW-DF2, 29 differences between them of over 0.2 eV (0.87 on average) were 58% off, and 86% had the right sign. So rev-vdW-DF2 missed our pass mark (0.2 eV and 25%, with differences under 50% off and 85% right in sign). RPBE met it. Trends between faces are barely tested. No measured case had a halogen, a precursor or a large ligand, or was on Mo or a silicide.", "A random 162 steps were searched again on PET-MAD alone, about three times as hard and from another seed. In rev-vdW-DF2 its top was over 0.1 eV lower (about 14% of a typical barrier) in 24, and that much higher in 11. Only 10 of the lower ones were converged saddles that lead to the products, and those were at most 0.5 eV lower.", "As a test of the program alone, VASP made r²SCAN+rVV10 single points on the same structures for 1099 steps of smaller fragments without spin. Its barriers differed from our DFT code's by a mean 0.004 eV (0.6% of their mean size), and by at most 0.03."], "outcome": "On the lowest proposed path DFT found no saddle, and its products relaxed straight back to the reactants. The path may rise further, so the barrier is a lower bound for it. The top is no stationary point: DFT relaxed it with its reacting coordinates held where PET-MAD's path was highest, and with springs on any other bond within the adsorbate that was about to part.", "top_above_the_reactants_eV": {"rev-vdW-DF2": 0.65, "r²SCAN+rVV10": 0.81, "optB88-vdW": 0.54, "RPBE": 0.62, "range": "0.27 eV, 41% of their mean size (0.27 eV without RPBE)"}, "reaction_energy_eV": {"rev-vdW-DF2": 0.74, "r²SCAN+rVV10": 0.89, "optB88-vdW": 0.6, "RPBE": 0.63, "range": "0.29 eV, 41% of their mean size (0.29 eV without RPBE)", "signs": "agree"}, "rates": {"about": "By transition-state theory, at kT/h over the highest in free energy of the top and the two sides, with no tunnelling, diffusion or count of equivalent paths. Where two fragments meet, a constant is per site, and is to be multiplied by both coverages. The adsorbate's atoms vibrate harmonically on a rigid slab, with imaginary modes and those under 50 cm⁻¹ raised to that, which understates the entropy of what is loosely bound.", "°C": [200, 300, 400], "forward": {"rev-vdW-DF2_zero_point_change_to_the_top_eV": -0.14, "rev-vdW-DF2_prefactor_over_the_top_at_300_°C_per_s": "9.1e+11", "log10_rate_constant_per_s": {"rev-vdW-DF2": [6.5, 7.5, 8.2], "r²SCAN+rVV10": [4.9, 6.1, 7.0], "optB88-vdW": [7.8, 8.5, 9.0], "RPBE": [6.9, 7.8, 8.4], "range": [2.9, 2.4, 2.0], "range_without_RPBE": [2.9, 2.4, 2.0]}}, "backward": {"rev-vdW-DF2_zero_point_change_to_the_top_eV": 0.0, "rev-vdW-DF2_prefactor_over_the_top_at_300_°C_per_s": "4.3e+11", "log10_rate_constant_per_s": {"rev-vdW-DF2": [12.6, 12.4, 12.3], "r²SCAN+rVV10": [12.6, 12.4, 12.3], "optB88-vdW": [12.4, 12.2, 12.1], "RPBE": [11.8, 11.7, 11.7], "range": [0.8, 0.7, 0.6], "range_without_RPBE": [0.2, 0.2, 0.2]}}}, "in_rev-vdW-DF2": {"apart": {"H2O*": "O to 1 Si", "I*": "I to 1 Co and 1 Si", "HI*": "no bond to the slab", "OH*": "O to 1 Si"}, "along_the_path": {"before": {"eV_against_the_top_on_the_structures_mesh": -0.55, "parting_O1–H3_Å": 1.01, "forming_H3–I4_Å": 2.43, "bonded": "O to 1 Si; I to 1 Si"}, "top": {"eV_against_the_top_on_the_structures_mesh": 0.0, "parting_O1–H3_Å": 1.56, "forming_H3–I4_Å": 1.7, "bonded": "O to 1 Si"}}, "at_the_top": {"bonds_to_the_slab_Å": {"O1–Si(s)": [1.72]}, "own_bonds_Å": {"O1–H2": 0.98, "H3–I4": 1.7}, "bader_charge_e": -0.72, "bader_charges_e": {"O1": -1.34, "H2": 0.57, "H3": 0.18, "I4": -0.13}, "work_function_eV": {"clean": 5.15, "with_it": 5.03}, "largest_move_of_a_slab_atom_Å": 0.1, "wavenumbers_cm-1": "34i 14 39 93 133 162 482 516 651 924 1472 3631", "structure_Å": "O1 0.00 0.00 1.77; H2 0.69 -0.49 2.26; H3 -1.31 0.34 2.53; I4 -2.85 0.73 3.14; Si(s) 0.13 -0.07 0.06"}}, "notes": ["In rev-vdW-DF2, r²SCAN+rVV10, optB88-vdW the top lies below the reactants or the products, so the barrier is only the rise to the higher of those."], "run_times": ["a search for a fragment's poses with the learned potential PET-MAD (111 atoms): 383 s on 16 vCPUs (AMD EPYC).", "a search for a step's saddles with the learned potential PET-MAD (112 atoms): 3,381 s on 16 vCPUs (AMD EPYC).", "rev-vdW-DF2 search for a saddle and its ends in our DFT code, with the learned potential PET-MAD choosing the steps, 2 runs (112 atoms): 618 to 2,312 s each on 16 vCPUs (AMD EPYC).", "rev-vdW-DF2 relaxation of a slab in our DFT code (108 atoms): 32 s on 16 vCPUs (AMD EPYC).", "rev-vdW-DF2 single point on a slab in our DFT code, with a search for lower electronic states, 3 runs (108 to 112 atoms): 19 to 382 s each on 16 vCPUs (AMD EPYC).", "r²SCAN+rVV10 single point on a slab in our DFT code, with a search for lower electronic states, 2 runs (108 to 112 atoms): 115 to 223 s each on 16 vCPUs (AMD EPYC).", "optB88-vdW single point on a slab in our DFT code, with a search for lower electronic states, 2 runs (108 to 112 atoms): 45 to 73 s each on 16 vCPUs (AMD EPYC).", "RPBE single point on a slab in our DFT code, with a search for lower electronic states, 2 runs (108 to 112 atoms): 31 to 34 s each on 16 vCPUs (AMD EPYC).", "searches for saddles and their ends with a learned potential, and not DFT (112 atoms): 20 s on one shared H100.", "rev-vdW-DF2 force constants of an adsorbate by finite differences in our DFT code (112 atoms): 307 s on 16 vCPUs (AMD EPYC)."]}